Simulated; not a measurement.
{"material": "GaN with Ca on 25% of the cation sites and Ta on 12.5% of the cation sites, stress-free", "series": ["GaN with 12 X on cation sites and 6 Ta on cation sites, in a cell of 48 formula units, stress-free: the element X changes", "GaN with 12 Ca on cation sites and 6 X on cation sites, in a cell of 48 formula units, stress-free: the element X changes", "GaN with 2n Ca on cation sites and n Ta on cation sites, in a cell of 48 formula units, stress-free: the number n changes"], "method": "Plane-wave PAW DFT in our DFT code, with static nuclei, in a neutral periodic cell of 48 formula units, Ga30Ca12Ta6N48. Structures were searched with the learned potential PET-MAD, which also proposed the steps, and relaxed on r²SCAN+rVV10's forces at the k-point (¼, ¼, ¼). Values in r²SCAN, PBEsol and LDA are each relaxed again in that functional, on its own lattice, and HSE06's are single points on the r²SCAN+rVV10 structures. Energies, gaps and charges are taken on four k-points that include Γ, after a search for lower electronic states, which also tries spin in the main method, and in the others if the gap is narrow. A gap is between the last filled and the first empty level there, a defect's included. The smooth cutoff is centred at 570 eV, or 510 eV in HSE06. The cell's size and c/a are free, and it keeps its hexagonal shape. The cations are in one fixed quasi-random arrangement. Coordinations are Hoppe's effective ones, with their weighted bond lengths. The dopants' and vacancies' sites aren't searched again in the reversed state, so it can differ in energy. Uniform reversal is a climbing elastic band on which the columns of atoms along c are held in step. The atoms are otherwise free. A barrier is its top over the starting state. That top wasn't tested for a second unstable direction, so a lower way may lie beside it. The polarisation is half the charge that a reversal moves along c, by Berry phases. Those phases, and the images' and the reversed state's energies, are at (¼, ¼, ¼). The steepest slope is the field along c at which the band's own path would run downhill throughout. Nothing is relaxed in a field, so it only estimates the intrinsic coercive field. Real films switch by nuclei and moving walls, at lower fields. The free path holds no atoms, and its barrier depends on the cell's size. It was searched with PET-MAD, on which its way between the saddles rests. The other methods have only the saddle that is highest in the main one.", "known_errors": ["The checks against measurements give mean differences, for r²SCAN+rVV10 unless another method is named. Our marks were set beforehand. A value's is in brackets, and changes between compositions or stresses have to be within 50% of their size, with 80% going the right way.", "The polarisation, against the remanent one of AlScN, AlBN, AlYN, AlGdN, GaScN and ZnMgO films: 7% off on 15 values (mark 10%); the changes are 37% off; 6 of 6 go the right way. This met our marks.", "The steepest slope of a uniform reversal's energy against its polarisation, in stress-free cells, against alloy films' coercive fields: 4.0 times as large on 9 values (mark 50%). This missed our marks. In clamped AlScN it's 6 times. Films switch by nuclei and moving walls.", "That slope's relative changes, against those of coercive fields: the changes are 39% off; 12 of 14 go the right way. This met our marks.", "Barriers have no measured values. Other dopants weren't checked, nor the effects of vacancies.", "VASP's r²SCAN+rVV10 differs by 1% on 6 barriers (of 228 meV per formula unit on average).", "In undoped crystals, on 24 barriers (of 409 meV per formula unit on average), the differences from the RPA are 3% for r²SCAN+rVV10, 4% for r²SCAN, 8% for PBEsol, 4% for LDA and 2% for HSE06.", "The free path is searched twice, the second time harder, and the lower sound one is kept. ", "Our DFT code warns that the Berry phases' mesh is coarse, but 2×2×4 k-points changed 7 polarisations by 0.2% at most.", "Another quasi-random arrangement of the dopants changed 12 uniform barriers by 4% on average, and 19 meV per formula unit at most."], "starting_state": {"r²SCAN+rVV10": {"a_A": 3.354, "c_A": 5.404, "c_over_a": 1.611, "mean_u": 0.3838, "least_and_most_buckling_of_a_column_A": [-0.01, 0.83], "volume_per_cation_site_A3": 26.33, "by_element": {"Ga": {"coordination": 3.7, "bond_A": 1.958, "bader_charge_e": 1.62}, "Ta": {"coordination": 3.9, "bond_A": 1.952, "bader_charge_e": 2.47}, "Ca": {"coordination": 4.0, "bond_A": 2.27, "bader_charge_e": 1.45}, "N": {"coordination": 3.4, "bond_A": 1.987, "bader_charge_e": -1.68}}}, "gap_eV": {"r²SCAN+rVV10": 1.51, "HSE06": 2.34}}, "uniform_reversal": {"by the layered hexagonal structure": {"motion": "Each buckled layer flattens, and buckles the other way.", "barrier_meV_per_formula_unit": {"r²SCAN+rVV10": 215.6, "r²SCAN": 230.4, "PBEsol": 194.1, "LDA": 187.3, "HSE06": 232.9}, "polarisation_uC_per_cm2": {"r²SCAN+rVV10": 117.3, "r²SCAN": 116.7, "PBEsol": 116.9, "LDA": 119.0}, "steepest_slope_as_a_field_there_and_back_MV_per_cm": {"r²SCAN+rVV10": [21.2, 21.5], "r²SCAN": [23.2, 23.2], "PBEsol": [19.6, 19.8], "LDA": [18.5, 18.8]}, "reversed_state's_energy_meV_per_formula_unit": {"r²SCAN+rVV10": 12.5, "r²SCAN": 13.6, "PBEsol": 12.0, "LDA": 11.2}, "r²SCAN+rVV10": {"anions'_mean_travel_against_the_cations_A": 1.268, "effective_charge_of_an_anion_over_that_travel_e": -3.04, "images": {"charge_switched_uC_per_cm2": [0.0, 3.2, 9.2, 18.9, 32.6, 52.2, 80.6, 116.4, 146.3, 174.8, 197.1, 213.2, 223.9, 230.6, 234.6], "energy_meV_per_formula_unit": [0.0, 7.3, 27.4, 61.1, 106.4, 155.6, 197.2, 214.8, 202.8, 170.2, 126.8, 81.2, 43.8, 20.6, 12.5], "largest_force_left_eV_per_A": 0.08}}, "top": {"r²SCAN+rVV10": {"a_A": 3.545, "c_A": 4.601, "c_over_a": 1.298, "mean_u": 0.5017, "least_and_most_buckling_of_a_column_A": [-0.21, 0.01], "volume_per_cation_site_A3": 25.04, "by_element": {"Ga": {"coordination": 3.9, "bond_A": 2.003, "bader_charge_e": 1.63}, "Ta": {"coordination": 4.2, "bond_A": 2.004, "bader_charge_e": 2.51}, "Ca": {"coordination": 4.8, "bond_A": 2.291, "bader_charge_e": 1.43}, "N": {"coordination": 3.8, "bond_A": 2.04, "bader_charge_e": -1.69}}}, "gap_eV": {"r²SCAN+rVV10": 1.58, "HSE06": 2.34}}}}, "lowest_free_path_found": {"search": "PET-MAD relaxed 10 paths, towards 1 reversed state. The one that was kept, by its r²SCAN+rVV10 top, began as the route by the layered hexagonal structure, taken by single columns. It has 16 high summits in PET-MAD, of which r²SCAN+rVV10 refined 2.", "barrier_meV_per_formula_unit": {"r²SCAN+rVV10": 54.9, "r²SCAN": 52.2, "PBEsol": 52.5, "LDA": 54.9, "HSE06": 50.9}, "r²SCAN+rVV10": {"barrier_eV_per_cell": 2.64, "barrier_over_the_lowest_uniform_one": 0.25, "columns_at_the_top": {"under a fifth of the way": 7, "on their way": 2, "over four fifths of the way": 15}}, "top": {"r²SCAN+rVV10": {"a_A": 3.359, "c_A": 5.449, "c_over_a": 1.622, "mean_u": 0.5428, "least_and_most_buckling_of_a_column_A": [-0.83, 0.85], "volume_per_cation_site_A3": 26.62, "by_element": {"Ga": {"coordination": 3.7, "bond_A": 1.952, "bader_charge_e": 1.62}, "Ta": {"coordination": 3.9, "bond_A": 1.952, "bader_charge_e": 2.48}, "Ca": {"coordination": 4.0, "bond_A": 2.282, "bader_charge_e": 1.45}, "N": {"coordination": 3.3, "bond_A": 1.98, "bader_charge_e": -1.69}}}, "gap_eV": {"r²SCAN+rVV10": 1.46, "HSE06": 2.28}}}, "changes": {"from": "GaN, stress-free", "the barrier to uniform reversal by the layered hexagonal structure, in meV per formula unit": {"r²SCAN+rVV10": -274.6, "r²SCAN": -265.0, "PBEsol": -274.0, "LDA": -299.7, "HSE06": -256.8, "methods_agree_on_the_sign": "yes"}, "the barrier on the lowest free path found, in meV per formula unit": {"r²SCAN+rVV10": -71.3, "r²SCAN": -67.8, "PBEsol": -66.0, "LDA": -71.7, "HSE06": -65.5, "methods_agree_on_the_sign": "yes"}, "the polarisation that reverses by the layered hexagonal structure, in μC/cm²": {"r²SCAN+rVV10": -16.9, "r²SCAN": -16.8, "PBEsol": -16.8, "LDA": -17.6, "methods_agree_on_the_sign": "yes"}}, "r²SCAN+rVV10_structure_at_the_top_by_the_layered_hexagonal_structure": {"cell_A": [[10.636, 0.0, 0.0], [0.0, 12.282, 0.0], [0.0, 0.0, 9.202]], "fractional_positions": {"Ga": "0.9975 0.0207 0.9588; 0.1656 0.2542 0.9627; 0.9887 0.9972 0.4779; 0.1618 0.2511 0.4800; 0.9952 0.1693 0.7130; 0.1491 0.4184 0.7130; 0.9874 0.6673 0.1877; 0.1666 0.9248 0.1953; 0.9909 0.4997 0.4647; 0.9882 0.6645 0.7503; 0.1576 0.9287 0.7464; 0.3379 0.1642 0.2153; 0.5062 0.4178 0.2266; 0.5108 0.2469 0.4677; 0.3379 0.4982 0.9744; 0.5037 0.7302 0.9277; 0.5020 0.9174 0.2188; 0.5245 0.9339 0.7180; 0.8367 0.2524 0.9690; 0.6703 0.1591 0.2153; 0.6760 0.0051 0.4747; 0.8288 0.2476 0.4769; 0.6782 0.1661 0.7333; 0.8396 0.4162 0.7204; 0.6630 0.4979 0.9584; 0.8345 0.9172 0.2118; 0.6796 0.4924 0.4843; 0.8367 0.7559 0.4698; 0.6853 0.6576 0.7147; 0.8384 0.9233 0.7327", "Ta": "0.0049 0.1550 0.2357; 0.1457 0.7574 0.4719; 0.3287 0.1712 0.7257; 0.3357 0.6732 0.2269; 0.3255 0.6604 0.7166; 0.6671 0.6628 0.2256", "Ca": "0.1674 0.4126 0.2250; 0.9988 0.4909 0.9738; 0.1625 0.7600 0.9696; 0.3441 0.9970 0.9665; 0.5071 0.2555 0.9841; 0.3285 0.0034 0.4710; 0.5043 0.4167 0.7194; 0.3316 0.4844 0.4693; 0.5140 0.7541 0.4850; 0.6682 0.9991 0.9746; 0.8263 0.4095 0.2227; 0.8188 0.7622 0.9621", "N": "0.0053 0.9980 0.2311; 0.1711 0.2235 0.2238; 0.0004 0.1606 0.4688; 0.1399 0.4045 0.4836; 0.9967 0.0064 0.7202; 0.1533 0.2502 0.7185; 0.0025 0.1800 0.9807; 0.1892 0.4095 0.9542; 0.9964 0.5207 0.2378; 0.1685 0.7561 0.2291; 0.9943 0.6753 0.4731; 0.1368 0.9115 0.4691; 0.9950 0.5084 0.7006; 0.1658 0.7586 0.7106; 0.9914 0.6676 0.9641; 0.1472 0.9400 0.9719; 0.3411 0.9963 0.2188; 0.4962 0.2439 0.2356; 0.3306 0.1942 0.4926; 0.5272 0.4072 0.4556; 0.3112 0.0155 0.7184; 0.5081 0.2228 0.7131; 0.3187 0.1780 0.9483; 0.4994 0.4354 0.9873; 0.3494 0.5198 0.2250; 0.4989 0.7534 0.2376; 0.3136 0.6776 0.4696; 0.5214 0.9307 0.5155; 0.3054 0.5097 0.7170; 0.5035 0.6920 0.7202; 0.3415 0.6596 0.9729; 0.5067 0.8822 0.9213; 0.6586 0.9914 0.2341; 0.8421 0.2241 0.2335; 0.6727 0.1651 0.4581; 0.8346 0.4085 0.4850; 0.6904 0.0104 0.7145; 0.8373 0.2473 0.7123; 0.6907 0.1743 0.9909; 0.8119 0.4065 0.9561; 0.6537 0.5109 0.2237; 0.8306 0.7504 0.2249; 0.6919 0.6548 0.4517; 0.8335 0.9183 0.4539; 0.6906 0.5061 0.7176; 0.8310 0.7584 0.7058; 0.6502 0.6543 0.9879; 0.8578 0.9356 0.9894"}}, "run_times": ["one route's r²SCAN+rVV10 relaxations and elastic bands in our DFT code, with starts and steps from PET-MAD (96 atoms): 1,959 s on 8 vCPUs (Intel Xeon).", "a search for paths with PET-MAD, and its r²SCAN+rVV10 saddles in our DFT code, 2 runs (96 atoms): 3,896 to 4,542 s each on 16 vCPUs (Intel Xeon).", "r²SCAN+rVV10 single points in our DFT code, with a search for lower electronic states and Bader charges (96 atoms): 908 s on 8 vCPUs (AMD EPYC).", "the phases, bands and saddle relaxed again in r²SCAN, in our DFT code, with steps from PET-MAD (96 atoms): 709 s on 8 vCPUs (AMD EPYC).", "r²SCAN single points in our DFT code, with a search for lower electronic states (96 atoms): 721 s on 8 vCPUs (Intel Xeon).", "the phases, bands and saddle relaxed again in PBEsol, in our DFT code, with steps from PET-MAD (96 atoms): 718 s on 8 vCPUs (Intel Xeon).", "PBEsol single points in our DFT code, with a search for lower electronic states (96 atoms): 555 s on 8 vCPUs (Intel Xeon).", "the phases, bands and saddle relaxed again in LDA, in our DFT code, with steps from PET-MAD (96 atoms): 1,036 s on 8 vCPUs (AMD EPYC).", "LDA single points in our DFT code, with a search for lower electronic states (96 atoms): 371 s on 8 vCPUs (Intel Xeon).", "HSE06 single points in our DFT code, with a search for lower electronic states (96 atoms): 2,342 s on 16 vCPUs (AMD EPYC).", "r²SCAN+rVV10 single points in our DFT code, with a search for lower electronic states and Berry phases (96 atoms): 788 s on 8 vCPUs (AMD EPYC).", "r²SCAN single points in our DFT code, with a search for lower electronic states and Berry phases (96 atoms): 649 s on 8 vCPUs (AMD EPYC).", "PBEsol single points in our DFT code, with a search for lower electronic states and Berry phases (96 atoms): 207 s on 8 vCPUs (AMD EPYC).", "LDA single points in our DFT code, with a search for lower electronic states and Berry phases (96 atoms): 563 s on 8 vCPUs (Intel Xeon)."]}